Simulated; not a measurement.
{"material": "amorphous SiO₂/largely crystalline HfO₂ with an oxide layer of Mg, at 10.9×10¹⁴ cations/cm²", "family": "thinner and thicker dipole layers between amorphous silica and largely crystalline hafnia", "design": {"dopant": "Mg", "codopant": null, "share": 50, "cations": 12}, "added_cations_1e14_per_cm2": {"Mg": 10.88}, "method": "Learned potentials made this structure. NEP89 quenched the two films, and PET-MAD relaxed them, and then, with every mass set to 25 u, melted the middle of the stack at 5000 K, held it at 3200 K for 4.5 ps, cooled it to 1400 K in 9 ps and then to 100 K, and relaxed it. r²SCAN at 500 eV (PAW, Γ point, dipole correction) then relaxed it for up to 12 steps, towards 0.12 eV/Å. Atoms tagged 0 stayed where the potentials put them, and those tagged 2 moved as one body. The undoped stacks' and crystalline oxides' values were calculated beforehand in the DFT code, with the same PAW files. A threshold shift is the vacuum step of a blank, which is the same stack with a layer of HfO₂, less this stack's. The blank's layer has as many cations as this one. What HSE06 adds to the blank is taken from a blank with eight. No cell was tested for whether bonds still join the silica to the hafnia.", "check_against_measurements": "At this dose the method failed its check. With La, Al and Y, mean shifts from the blank were 0.37 V off, where predicting no shift gives 0.29, though the three came out in the measured order. From the stack with no layer, which wasn't the check's zero, they were 0.20 V off. The measured values were interpolated or scaled from other doses, and the other elements and quantities are unchecked at this one. Measured with Mg alone, in other stacks: −0.2 V (Ritzenthaler et al., ICICDT 2015) and −0.5 V (Sato et al., VLSI Symposium 2008), both at unknown doses.", "limits": "There is no silicon channel, gate metal or fixed charge, and the layer was put at the interface by hand. The potentials have no explicit long-range electrostatics. PET-MAD's energies favour large dipoles more than r²SCAN's do, so it probably exaggerates differences between layers. The slab's free faces can set its gap. The melt's height is fixed by an assumed volume for each oxide, which the added thickness mostly repeats.", "note": "This is one small glass. Its step scatters from glass to glass by 0.6 to 1.2 V, depending on the layer, so only the mean of many is a prediction. A state's shares are as the DFT code divides it among the atoms, and another division would give other shares.", "zero_of_the_shifts": "The blank only adds HfO₂ to HfO₂, which should shift nothing, yet its vacuum step lies 0.41 ± 0.05 V from that of the stack with no layer, for an unknown cause. So the zero of these shifts is unsure by about that much, and those from the blank were mostly more negative than the measured ones.", "threshold_shift_of_all_cells_V": {"mean": -0.498, "standard_error": 0.091, "cells": 128, "mean_from_the_stack_with_no_layer": -0.088}, "r2SCAN": {"vacuum_step_hafnia_less_silica_eV": -0.181, "slab_gap_eV": 3.739, "highest_filled_state_shares": {"O": 0.94, "Si": 0.01, "Hf": 0.01, "Mg": 0.03}, "lowest_empty_state_shares": {"O": 0.55, "Si": 0.1, "Hf": 0.25, "Mg": 0.1}, "threshold_shift_V": -1.629, "largest_force_left_eV_per_angstrom": 0.106, "dopants": {"Mg": {"effective_coordination_number": 3.78, "oxygen_bond_angstrom": 1.989, "share_of_its_oxygens_on_Si": 0.59, "share_of_its_oxygens_on_Hf": 0.5}}, "Si_O_Si_bridges": 39, "oxygens_on_one_Si": 18, "O_O_bonds": 0}, "structure_from_the_learned_potentials": {"cell_angstrom": [10.5, 10.5, 29.0], "elements": "O Si Si Si O O O Si O O O Si Si O Si O Si Si Si O Si O O Si O O O Si Si O O O O O Si O O Si O O Si O O O O Si O O Si O O O O Si O Si O O O Si Si O O Si O O O O O O O O Hf O O Hf O O O O Hf O O Hf Hf O Hf O O O Hf O Hf O O O O O Hf O Hf O O O Hf O O Hf O O Hf Hf O O Hf O O O O Hf Hf O O O O Hf O Hf O O Hf O O O Hf O O O Hf O Hf O O Hf O Mg O O O Mg O O Mg Mg Mg Mg Mg Mg O O Mg O Mg O Mg O Mg O", "tags": "111000111110010001101110010110011100010110000011001010110000011100100001212122111212211222111112212121112212111121222211221111222212112222221121111111111111111111111111", "positions_angstrom": [[7.328, 6.09, 10.01], [4.362, 3.931, 11.624], [6.467, 7.287, 9.32], [1.159, 3.825, 6.11], [6.919, 7.622, 6.126], [6.469, 1.469, 6.347], [10.268, 4.246, 10.093], [9.627, 3.312, 11.274], [9.538, 4.561, 15.004], [9.718, 0.813, 10.068], [2.846, 8.124, 10.618], [8.874, 3.632, 6.436], [10.361, 4.846, 8.611], [2.347, 0.945, 12.951], [3.841, 4.795, 5.914], [1.033, 4.197, 7.697], [7.846, 0.888, 7.025], [8.127, 0.997, 10.156], [3.993, 9.123, 10.226], [4.77, 3.497, 5.515], [3.568, 6.039, 13.677], [1.327, 10.466, 10.899], [9.055, 4.428, 12.33], [8.081, 8.376, 7.01], [1.217, 0.791, 8.347], [7.156, 4.989, 14.139], [1.856, 8.238, 7.528], [3.942, 0.914, 12.558], [0.465, 10.484, 9.525], [8.982, 2.022, 6.729], [10.392, 9.069, 8.979], [4.404, 8.674, 19.767], [5.486, 8.302, 10.175], [8.762, 8.21, 15.017], [2.26, 1.358, 7.244], [3.602, 4.779, 7.513], [3.718, 9.927, 8.737], [8.393, 4.082, 13.896], [2.317, 4.683, 5.322], [8.222, 2.696, 10.521], [10.414, 3.84, 16.161], [7.567, 8.204, 8.569], [1.594, 2.268, 6.095], [10.159, 4.002, 5.484], [4.715, 6.122, 5.592], [6.066, 3.047, 6.398], [3.357, 4.771, 12.594], [4.343, 10.205, 11.45], [0.318, 7.854, 8.003], [0.245, 6.421, 8.777], [4.868, 0.728, 13.832], [8.157, 9.908, 6.468], [10.326, 0.08, 13.212], [4.162, 3.597, 8.455], [0.237, 2.334, 11.917], [7.754, 9.439, 15.34], [7.372, 3.883, 5.874], [3.384, 2.216, 8.056], [7.768, 0.681, 8.61], [3.17, 9.232, 7.361], [5.41, 7.195, 6.602], [4.083, 4.06, 9.974], [7.542, 7.686, 12.22], [0.883, 0.812, 12.252], [5.585, 6.609, 8.117], [2.811, 0.039, 6.468], [7.0, 6.889, 18.128], [9.612, 7.793, 6.882], [8.996, 4.578, 7.758], [4.389, 8.449, 6.67], [5.712, 3.369, 7.97], [4.225, 2.342, 11.836], [4.244, 10.486, 23.25], [0.906, 8.272, 16.265], [5.716, 10.487, 21.865], [3.374, 10.487, 19.515], [2.951, 8.744, 23.622], [8.236, 6.985, 21.67], [1.839, 1.709, 20.008], [7.118, 8.963, 19.736], [0.674, 1.657, 18.31], [8.239, 3.486, 21.672], [9.923, 10.475, 18.056], [4.244, 3.486, 23.252], [6.828, 5.239, 22.156], [7.18, 9.879, 13.864], [0.605, 5.308, 18.473], [5.711, 6.988, 21.863], [0.145, 1.736, 23.673], [0.144, 8.738, 23.675], [5.728, 2.027, 18.024], [9.61, 5.211, 19.806], [8.364, 3.55, 19.509], [5.846, 1.584, 16.146], [1.946, 0.036, 18.047], [2.99, 10.487, 21.664], [5.392, 8.735, 23.678], [4.383, 7.038, 17.711], [9.496, 3.486, 23.253], [4.89, 10.479, 18.04], [1.577, 5.241, 22.151], [1.846, 5.241, 20.062], [1.849, 3.475, 18.114], [5.865, 4.467, 11.722], [1.581, 1.738, 22.149], [0.46, 6.99, 21.86], [9.63, 8.658, 19.762], [6.831, 1.736, 22.158], [4.413, 3.607, 17.748], [7.146, 1.558, 19.744], [5.74, 8.508, 18.124], [8.417, 6.943, 19.51], [5.716, 3.488, 21.866], [7.133, 5.218, 20.094], [1.58, 8.739, 22.148], [0.465, 10.488, 21.859], [0.142, 5.238, 23.675], [5.389, 5.238, 23.678], [1.036, 5.041, 16.334], [3.287, 3.533, 19.587], [9.494, 6.987, 23.252], [8.242, 10.48, 21.672], [3.657, 8.986, 15.8], [1.858, 8.744, 19.956], [4.364, 5.256, 19.762], [8.591, 10.491, 19.623], [2.988, 3.489, 21.668], [9.498, 10.484, 23.252], [8.202, 5.239, 23.626], [8.205, 1.739, 23.627], [0.608, 8.777, 18.272], [2.948, 5.243, 23.622], [1.922, 6.902, 18.086], [7.026, 3.598, 18.065], [6.829, 8.737, 22.156], [2.984, 6.996, 21.666], [0.463, 3.489, 21.86], [2.952, 1.74, 23.621], [4.241, 6.989, 23.251], [5.392, 1.736, 23.678], [3.313, 6.967, 19.574], [6.501, 9.13, 16.345], [8.202, 8.736, 23.628], [2.732, 7.422, 16.037], [7.293, 0.23, 11.207], [4.865, 10.421, 15.759], [8.331, 2.474, 13.976], [4.781, 6.942, 13.214], [4.364, 1.827, 19.678], [9.08, 8.782, 13.068], [2.252, 7.02, 13.85], [10.304, 7.67, 12.019], [6.783, 1.333, 14.433], [6.866, 4.206, 10.113], [5.842, 5.238, 18.385], [8.883, 6.69, 11.277], [6.442, 6.174, 12.847], [1.662, 7.776, 12.095], [9.77, 3.766, 17.688], [0.406, 2.313, 15.953], [6.367, 9.275, 12.146], [3.622, 5.515, 15.25], [3.0, 4.177, 16.502], [9.828, 6.904, 17.893], [9.938, 6.999, 15.873], [9.672, 1.888, 19.648], [9.727, 1.188, 14.753], [8.435, 0.314, 15.811]]}, "structure_after_r2SCAN": {"cell_angstrom": [10.5, 10.5, 29.0], "elements": "O Si Si Si O O O Si O O O Si Si O Si O Si Si Si O Si O O Si O O O Si Si O O O O O Si O O Si O O Si O O O O Si O O Si O O O O Si O Si O O O Si Si O O Si O O O O O O O O Hf O O Hf O O O O Hf O O Hf Hf O Hf O O O Hf O Hf O O O O O Hf O Hf O O O Hf O O Hf O O Hf Hf O O Hf O O O O Hf Hf O O O O Hf O Hf O O Hf O O O Hf O O O Hf O Hf O O Hf O Mg O O O Mg O O Mg Mg Mg Mg Mg Mg O O Mg O Mg O Mg O Mg O", "tags": "111000111110010001101110010110011100010110000011001010110000011100100001212122111212211222111112212121112212111121222211221111222212112222221121111111111111111111111111", "positions_angstrom": [[7.365, 6.063, 9.969], [4.422, 3.864, 11.559], [6.485, 7.268, 9.317], [1.159, 3.825, 6.11], [6.919, 7.622, 6.126], [6.469, 1.469, 6.347], [10.315, 4.225, 10.072], [9.672, 3.302, 11.252], [9.631, 4.594, 14.863], [9.696, 0.718, 10.135], [2.832, 8.062, 10.491], [8.874, 3.632, 6.436], [10.361, 4.846, 8.611], [2.429, 0.976, 12.913], [3.841, 4.795, 5.914], [1.033, 4.197, 7.697], [7.846, 0.888, 7.025], [8.115, 0.992, 10.156], [3.993, 9.067, 10.177], [4.77, 3.497, 5.515], [3.637, 6.015, 13.487], [1.39, 10.492, 10.861], [9.087, 4.459, 12.252], [8.081, 8.376, 7.01], [1.217, 0.791, 8.347], [7.191, 4.97, 14.061], [1.856, 8.238, 7.528], [4.003, 0.864, 12.465], [0.472, 10.475, 9.528], [8.982, 2.022, 6.729], [10.392, 9.069, 8.979], [4.664, 8.705, 19.523], [5.493, 8.279, 10.147], [8.911, 8.223, 14.878], [2.26, 1.358, 7.244], [3.602, 4.779, 7.513], [3.718, 9.927, 8.737], [8.451, 4.096, 13.82], [2.317, 4.683, 5.322], [8.282, 2.683, 10.491], [10.605, 3.87, 15.939], [7.567, 8.204, 8.569], [1.594, 2.268, 6.095], [10.159, 4.002, 5.484], [4.715, 6.122, 5.592], [6.066, 3.047, 6.398], [3.402, 4.672, 12.528], [4.315, 10.129, 11.397], [0.318, 7.854, 8.003], [0.245, 6.421, 8.777], [5.009, 0.62, 13.663], [8.157, 9.908, 6.468], [10.412, 0.086, 13.158], [4.162, 3.597, 8.455], [0.311, 2.349, 11.87], [7.904, 9.451, 15.192], [7.372, 3.883, 5.874], [3.384, 2.216, 8.056], [7.768, 0.681, 8.61], [3.17, 9.232, 7.361], [5.41, 7.195, 6.602], [4.046, 4.066, 9.956], [7.569, 7.683, 12.132], [0.966, 0.831, 12.22], [5.585, 6.609, 8.117], [2.811, 0.039, 6.468], [7.255, 6.93, 17.854], [9.612, 7.793, 6.882], [8.996, 4.578, 7.758], [4.389, 8.449, 6.67], [5.712, 3.369, 7.97], [4.313, 2.269, 11.718], [4.515, 10.529, 22.973], [1.111, 8.307, 16.028], [5.987, 10.53, 21.588], [3.631, 10.526, 19.256], [3.222, 8.787, 23.345], [8.508, 7.028, 21.393], [2.11, 1.752, 19.739], [7.384, 8.994, 19.471], [0.936, 1.701, 18.065], [8.511, 3.529, 21.394], [10.206, 10.534, 17.801], [4.515, 3.53, 22.975], [7.099, 5.282, 21.879], [7.448, 9.934, 13.682], [0.843, 5.354, 18.226], [5.982, 7.031, 21.585], [0.416, 1.779, 23.396], [0.416, 8.781, 23.398], [5.976, 2.08, 17.767], [9.874, 5.253, 19.566], [8.622, 3.589, 19.239], [5.958, 1.652, 15.882], [2.223, 0.092, 17.771], [3.262, 10.531, 21.387], [5.663, 8.778, 23.401], [4.614, 7.092, 17.449], [9.767, 3.529, 22.976], [5.129, 10.506, 17.783], [1.849, 5.284, 21.874], [2.113, 5.278, 19.783], [2.1, 3.515, 17.837], [5.928, 4.387, 11.641], [1.852, 1.782, 21.872], [0.731, 7.033, 21.583], [9.889, 8.712, 19.492], [7.102, 1.78, 21.881], [4.665, 3.662, 17.491], [7.405, 1.609, 19.474], [5.986, 8.527, 17.902], [8.669, 6.986, 19.242], [5.987, 3.531, 21.588], [7.395, 5.256, 19.804], [1.851, 8.782, 21.871], [0.736, 10.531, 21.582], [0.414, 5.281, 23.398], [5.66, 5.281, 23.401], [1.227, 5.068, 16.061], [3.549, 3.582, 19.319], [9.765, 7.03, 22.975], [8.513, 10.524, 21.395], [3.781, 9.022, 15.505], [2.126, 8.795, 19.678], [4.635, 5.299, 19.499], [8.853, 10.544, 19.353], [3.26, 3.532, 21.391], [9.77, 10.528, 22.974], [8.474, 5.282, 23.349], [8.476, 1.782, 23.35], [0.858, 8.837, 18.019], [3.22, 5.286, 23.344], [2.159, 6.935, 17.828], [7.29, 3.622, 17.78], [7.101, 8.78, 21.878], [3.256, 7.04, 21.389], [0.735, 3.532, 21.583], [3.224, 1.783, 23.344], [4.512, 7.032, 22.974], [5.664, 1.78, 23.401], [3.568, 6.999, 19.311], [6.572, 9.103, 16.047], [8.474, 8.78, 23.351], [2.933, 7.44, 15.823], [7.179, 0.294, 11.163], [4.978, 10.452, 15.638], [8.439, 2.483, 13.849], [4.8, 6.919, 12.91], [4.627, 1.875, 19.404], [9.138, 8.817, 12.934], [2.31, 6.96, 13.684], [10.337, 7.684, 11.906], [6.874, 1.328, 14.194], [6.939, 4.181, 10.04], [6.1, 5.272, 18.102], [8.923, 6.662, 11.237], [6.494, 6.154, 12.756], [1.688, 7.752, 11.988], [10.009, 3.797, 17.475], [0.575, 2.343, 15.708], [6.371, 9.262, 12.116], [3.828, 5.555, 15.054], [3.229, 4.175, 16.252], [10.073, 6.938, 17.655], [10.161, 7.037, 15.655], [9.936, 1.925, 19.407], [9.804, 1.186, 14.691], [8.533, 0.304, 15.782]]}, "run_times": ["melt and quench of 2 cells with the learned potential PET-MAD, 64 runs (168 atoms): 2,048 to 5,435 s each on 4 vCPUs (AMD EPYC, Intel Xeon).", "r²SCAN relaxation, 128 runs (168 atoms): 111 to 1,016 s each on 16 vCPUs (AMD EPYC, Intel Xeon).", "HSE06 single point, 4 runs (168 atoms): 385 to 671 s each on 16 vCPUs (AMD EPYC, Intel Xeon)."]}